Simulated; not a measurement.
{"material": "P6₃/mmc Pr(0001) on P6₃/mmc Ta₂AlC(0001)", "family": "joints between two conductors", "design": {"substrate": "Ta2AlC", "film": "Pr", "fit": 1}, "method": "One abrupt interface between two stoichiometric slabs in vacuum, at 0 K, with the film strained to the substrate. Indices are on the axes of each space group's standard setting. Each crystal was relaxed beforehand in r²SCAN+rVV10 in VASP. The learned potential PET-MAD ranked its faces and endings, and with D3 chose the arrangement, and but for magnetic metals and some other magnets set the film's thinning and inner displacements and each slab's far face, which DFT holds as they are. r²SCAN+rVV10 in our DFT code (PAW, 480 eV, dipole correction) relaxed up to 6 Å on each side of the interface, and the same atoms of each slab alone, for up to three pairs of endings. The values are those of the pair with the highest work of separation less the cost of its two cuts, which is the potential's less what the bare slabs gain in DFT.", "check_against_measurements": {"summary": "The works were compared with published values for 30 pairs. The 6 pairs of solid elements, whose values rest on estimated surface energies, were 0.27 J/m² off (root mean square), but the 24 of a metal on a carbide, nitride or boride, mostly measured as liquid drops and then raised by 28% (the median by which the solid metals' calculated surface energies exceed their liquids' measured surface tensions), were 1.3 J/m² too high on average, and their differences hardly beat predicting none (1.15 against 1.26 J/m²). The work functions of 41 faces, nearly all of elements, were 0.31 eV off, and 0.11 eV too low on average. Works between other compounds, and the distance, are unchecked. About a fifth of the library was added after this comparison: most of its magnets, ordered alloys and semimetals, every crystal of over 24 atoms, and those with Pr, Nd or a noble gas.", "properties": {"work of separation": {"bar": "missed, with an error in a change of 1.18 J/m², against a bar of 0.45 and 1.44 for predicting no change", "least_change_taken_as_resolved": "1.45 J/m²"}, "contact potential": {"bar": "missed, with an error in a change of 0.41 eV, against a bar of 0.30 and 0.82 for predicting no change", "least_change_taken_as_resolved": "0.45 eV"}}}, "warnings": ["The 4f electrons of Pr are held in the core, as for a trivalent atom, by pslibrary's PAW files with an added f projector that was set by agreement with VASP.", "Nothing tests how far the two crystals would react in time, or whether this interface could be grown. Other faces, endings or oxygen contents can give very different values."], "caution": "Some of these results are doubtful; see the notes after them.", "substrate": {"formula": "Ta2AlC", "space_group": "P6_3/mmc", "lattice_lengths_A": [3.068, 3.068, 13.912], "face": "(0001)", "cells_in_the_ending": 1, "outer_planes_before_relaxing": "Ta, C at 1.3 Å, Ta at 2.5 Å", "on_the_relaxed_bare_face": "each element's outermost atom lies at a depth of 0.0 Å for Ta, 1.2 Å for C and 4.7 Å for Al", "bare_work_function_eV": 5.14}, "film": {"formula": "Pr", "space_group": "P6_3/mmc", "lattice_lengths_A": [3.727, 3.727, 11.948], "face": "(0001)", "cells_in_the_ending": 1, "outer_planes_before_relaxing": "Pr, Pr at 3.0 Å", "note": "The lattice lengths are the unstrained crystal's, and the bare levels the strained film's.", "bare_work_function_eV": 3.37}, "fit": "9 cells of Pr(0001) on 13 of Ta₂AlC(0001), with [2-1-10] along [7-5-20], in 106.0 Å² and 140 atoms; the film is strained by −1.1% and −1.1% in the plane and +1.4% along its normal", "values": {"work_of_separation_J_per_m2": 3.07, "shortest_distance_across_A": 3.02, "contact_potential_eV": -1.78}, "standard_errors": {}, "definitions": {"work_of_separation_J_per_m2": "The energy to part the interface into two relaxed slabs, with the film still strained.", "shortest_distance_across_A": "The shortest distance between an atom of the substrate and one of the film.", "contact_potential_eV": "The film's work function less the substrate's, on the bare faces that join."}, "search": ["the learned potential PET-MAD, with D3's dispersion, relaxed 32 placings of 2 pairs of endings, and has a work of separation of 3.40 J/m² for this one", "Ta₂AlC ends, before relaxing and in one cell of its face, in Ta, C at 1.3 Å, Ta at 2.5 Å", "Pr ends, before relaxing and in one cell of its face, in Pr, Pr at 3.0 Å", "the potential has no spin, and was given La in place of Pr"], "other_endings": ["in the same DFT with Ta₂AlC ending in Al, Ta at 2.2 Å, which ranks 0.48 J/m² behind: contact potential −0.94 eV and work of separation 2.69 J/m², with a bare work function of 4.30 eV for Ta₂AlC and Pr–Al nearest across (its joined cell's furthest atom, of Pr, moved 2.34 Å; less sure, for a rearranged joined cell)"], "bonding": "shortest distance across 3.02 Å (Pr–Ta, the film's atom first); contacts within 1.17 times their covalent radii and 0.7 Å of both atoms' shortest: Pr–Ta 19.8 per nm² at 3.02–3.79 Å", "structure": {"cell_A": [[-3.068, 10.627, 0.0], [-7.67, -7.97, 0.0], [0.0, 0.0, 38.4]], "symbols": "Al Ta C Ta Al Ta C Ta Al Ta C Ta Al Ta C Ta Al Ta C Ta Al Ta C Ta Al Ta C Ta Al Ta C Ta Al Ta C Ta Al Ta C Ta Al Ta C Ta Al Ta C Ta Al Ta C Ta Al Ta C Ta Al Ta C Ta Al Ta C Ta Al Ta C Ta Al Ta C Ta Al Ta C Ta Al Ta C Ta Al Ta C Ta Al Ta C Ta Al Ta C Ta Al Ta C Ta Al Ta C Ta Al Ta C Ta Pr Pr Pr Pr Pr Pr Pr Pr Pr Pr Pr Pr Pr Pr Pr Pr Pr Pr Pr Pr Pr Pr Pr Pr Pr Pr Pr Pr Pr Pr Pr Pr Pr Pr Pr Pr", "substrate_atoms": 104, "positions_from_the_learned_potential_A": [[-6.14, -3.55, 7.63], [-4.6, -4.43, 9.86], [-6.14, -5.31, 11.11], [-6.14, -3.54, 12.38], [-4.6, -4.43, 14.6], [-6.13, -3.55, 16.81], [-6.13, -5.32, 18.08], [-4.61, -4.42, 19.34], [-7.67, -0.89, 7.63], [-6.14, -1.77, 9.86], [-7.67, -2.66, 11.11], [-7.67, -0.89, 12.38], [-6.14, -1.77, 14.6], [-7.66, -0.89, 16.78], [-7.64, -2.66, 18.05], [-6.11, -1.71, 19.32], [-9.2, 1.77, 7.63], [-7.67, 0.89, 9.86], [-9.2, -0.0, 11.11], [-9.2, 1.77, 12.38], [-7.67, 0.89, 14.6], [-9.21, 1.78, 16.79], [-9.21, -0.01, 18.02], [-7.71, 0.9, 19.23], [-4.6, -0.89, 7.63], [-3.07, -1.77, 9.86], [-4.6, -2.66, 11.11], [-4.6, -0.89, 12.38], [-3.07, -1.77, 14.6], [-4.6, -0.89, 16.8], [-4.6, -2.65, 18.08], [-3.05, -1.77, 19.32], [-6.14, 1.77, 7.63], [-4.6, 0.89, 9.86], [-6.14, -0.0, 11.11], [-6.14, 1.77, 12.38], [-4.6, 0.89, 14.6], [-6.13, 1.78, 16.79], [-6.13, 0.02, 18.04], [-4.61, 0.92, 19.31], [-7.67, 4.42, 7.63], [-6.14, 3.54, 9.86], [-7.67, 2.66, 11.11], [-7.67, 4.43, 12.38], [-6.14, 3.54, 14.6], [-7.67, 4.43, 16.81], [-7.68, 2.67, 18.05], [-6.16, 3.53, 19.33], [-3.07, 1.77, 7.63], [-1.54, 0.89, 9.86], [-3.07, -0.0, 11.11], [-3.07, 1.77, 12.38], [-1.53, 0.89, 14.6], [-3.06, 1.77, 16.81], [-3.08, -0.0, 18.06], [-1.54, 0.86, 19.31], [-4.6, 4.42, 7.63], [-3.07, 3.54, 9.86], [-4.6, 2.66, 11.11], [-4.6, 4.43, 12.38], [-3.07, 3.54, 14.6], [-4.6, 4.43, 16.81], [-4.59, 2.68, 18.06], [-3.03, 3.54, 19.32], [-6.14, 7.08, 7.63], [-4.6, 6.2, 9.86], [-6.14, 5.31, 11.11], [-6.14, 7.08, 12.38], [-4.6, 6.2, 14.6], [-6.14, 7.08, 16.81], [-6.14, 5.31, 18.09], [-4.58, 6.15, 19.34], [-7.67, -6.2, 7.63], [-9.2, 3.54, 9.86], [-10.74, 2.66, 11.11], [-7.67, -6.2, 12.38], [-9.2, 3.54, 14.6], [-7.67, -6.2, 16.81], [-3.08, 10.61, 18.05], [-9.25, 3.51, 19.34], [-1.53, 4.42, 7.63], [-7.67, -4.43, 9.86], [-1.53, 2.66, 11.11], [-1.53, 4.43, 12.38], [-7.67, -4.43, 14.6], [-1.53, 4.42, 16.8], [-1.52, 2.65, 18.06], [-7.65, -4.42, 19.33], [-3.07, 7.08, 7.63], [-9.2, -1.77, 9.86], [-3.07, 5.31, 11.11], [-3.07, 7.08, 12.38], [-9.2, -1.77, 14.6], [-3.08, 7.07, 16.79], [-3.05, 5.31, 18.05], [-9.15, -1.77, 19.26], [-1.53, -0.89, 7.63], [-3.07, 8.86, 9.86], [-4.6, 7.97, 11.11], [-1.53, -0.89, 12.38], [-3.07, 8.86, 14.6], [-1.54, -0.89, 16.8], [-4.61, 7.95, 18.06], [-3.08, 8.78, 19.28], [-1.93, 4.36, 30.77], [-2.42, 2.3, 27.96], [-1.68, 4.32, 24.92], [-4.56, 3.51, 22.16], [-2.95, 7.9, 30.77], [-3.44, 5.84, 27.96], [-2.71, 7.89, 24.74], [-5.81, 7.25, 22.08], [-0.9, 0.82, 30.77], [-1.4, -1.24, 27.96], [-0.61, 0.76, 25.14], [-3.84, -0.32, 22.12], [-7.04, -0.95, 30.77], [-7.54, -3.01, 27.96], [-6.83, -1.11, 24.84], [-2.35, 6.01, 22.02], [-8.06, 2.59, 30.77], [-8.56, 0.53, 27.96], [-7.76, 2.48, 24.81], [-3.16, 9.78, 22.02], [-6.02, -4.49, 30.77], [-6.51, -6.56, 27.96], [-5.74, -4.62, 25.14], [-0.98, 2.24, 22.17], [-4.48, 1.7, 30.77], [-4.98, -0.36, 27.96], [-4.32, 1.7, 24.76], [-7.06, 0.77, 22.0], [-5.51, 5.25, 30.77], [-6.0, 3.19, 27.96], [-5.17, 5.17, 24.82], [-8.0, 4.4, 22.09], [-3.46, -1.84, 30.77], [-3.96, -3.9, 27.96], [-3.2, -1.9, 25.19], [-6.46, -2.99, 22.09]], "relaxed_positions_A": [[-6.14, -3.55, 7.63], [-4.6, -4.43, 9.86], [-6.14, -5.31, 11.11], [-6.14, -3.54, 12.38], [-4.6, -4.43, 14.6], [-6.12, -3.55, 16.83], [-6.13, -5.32, 18.11], [-4.61, -4.43, 19.37], [-7.67, -0.89, 7.63], [-6.14, -1.77, 9.86], [-7.67, -2.66, 11.11], [-7.67, -0.89, 12.38], [-6.14, -1.77, 14.6], [-7.66, -0.88, 16.81], [-7.66, -2.66, 18.08], [-6.13, -1.74, 19.31], [-9.2, 1.77, 7.63], [-7.67, 0.89, 9.86], [-9.2, -0.0, 11.11], [-9.2, 1.77, 12.38], [-7.67, 0.89, 14.6], [-9.2, 1.78, 16.81], [-9.21, -0.0, 18.06], [-7.69, 0.9, 19.27], [-4.6, -0.89, 7.63], [-3.07, -1.77, 9.86], [-4.6, -2.66, 11.11], [-4.6, -0.89, 12.38], [-3.07, -1.77, 14.6], [-4.59, -0.88, 16.83], [-4.6, -2.66, 18.11], [-3.07, -1.78, 19.33], [-6.14, 1.77, 7.63], [-4.6, 0.89, 9.86], [-6.14, -0.0, 11.11], [-6.14, 1.77, 12.38], [-4.6, 0.89, 14.6], [-6.13, 1.78, 16.82], [-6.14, 0.02, 18.07], [-4.61, 0.89, 19.33], [-7.67, 4.42, 7.63], [-6.14, 3.54, 9.86], [-7.67, 2.66, 11.11], [-7.67, 4.43, 12.38], [-6.14, 3.54, 14.6], [-7.67, 4.44, 16.84], [-7.68, 2.67, 18.09], [-6.15, 3.54, 19.34], [-3.07, 1.77, 7.63], [-1.54, 0.89, 9.86], [-3.07, -0.0, 11.11], [-3.07, 1.77, 12.38], [-1.53, 0.89, 14.6], [-3.07, 1.78, 16.82], [-3.08, -0.0, 18.09], [-1.54, 0.87, 19.33], [-4.6, 4.42, 7.63], [-3.07, 3.54, 9.86], [-4.6, 2.66, 11.11], [-4.6, 4.43, 12.38], [-3.07, 3.54, 14.6], [-4.6, 4.43, 16.83], [-4.6, 2.66, 18.09], [-3.05, 3.53, 19.32], [-6.14, 7.08, 7.63], [-4.6, 6.2, 9.86], [-6.14, 5.31, 11.11], [-6.14, 7.08, 12.38], [-4.6, 6.2, 14.6], [-6.14, 7.08, 16.84], [-6.14, 5.31, 18.11], [-4.58, 6.16, 19.33], [-7.67, -6.2, 7.63], [-9.2, 3.54, 9.86], [-10.74, 2.66, 11.11], [-7.67, -6.2, 12.38], [-9.2, 3.54, 14.6], [-7.67, -6.19, 16.83], [-3.08, 10.62, 18.07], [-9.25, 3.53, 19.33], [-1.53, 4.42, 7.63], [-7.67, -4.43, 9.86], [-1.53, 2.66, 11.11], [-1.53, 4.43, 12.38], [-7.67, -4.43, 14.6], [-1.53, 4.42, 16.81], [-1.53, 2.65, 18.09], [-7.66, -4.43, 19.33], [-3.07, 7.08, 7.63], [-9.2, -1.77, 9.86], [-3.07, 5.31, 11.11], [-3.07, 7.08, 12.38], [-9.2, -1.77, 14.6], [-3.07, 7.08, 16.81], [-3.06, 5.31, 18.07], [-9.18, -1.78, 19.27], [-1.53, -0.89, 7.63], [-3.07, 8.86, 9.86], [-4.6, 7.97, 11.11], [-1.53, -0.89, 12.38], [-3.07, 8.86, 14.6], [-1.54, -0.88, 16.82], [-4.61, 7.96, 18.09], [-3.08, 8.83, 19.28], [-2.57, 3.81, 31.06], [-3.07, 1.74, 28.25], [-2.48, 3.9, 25.17], [-4.58, 3.34, 22.22], [-3.59, 7.35, 31.06], [-4.09, 5.29, 28.25], [-3.53, 7.47, 25.18], [-5.67, 6.86, 22.19], [-1.55, 0.26, 31.06], [-2.04, -1.8, 28.25], [-1.49, 0.35, 25.21], [-3.51, -0.23, 22.23], [-7.69, -1.51, 31.06], [-8.18, -3.57, 28.25], [-7.64, -1.41, 25.16], [-2.02, 5.99, 22.23], [-8.71, 2.03, 31.06], [-9.2, -0.03, 28.25], [-8.61, 2.12, 25.18], [-3.03, 9.56, 22.23], [-6.66, -5.05, 31.06], [-7.16, -7.11, 28.25], [-6.55, -4.99, 25.17], [-0.96, 2.45, 22.22], [-5.13, 1.15, 31.06], [-5.62, -0.91, 28.25], [-5.06, 1.25, 25.18], [-7.05, 0.68, 22.22], [-6.15, 4.69, 31.06], [-6.65, 2.63, 28.25], [-6.04, 4.82, 25.17], [-8.08, 4.26, 22.19], [-4.11, -2.39, 31.06], [-4.6, -4.45, 28.25], [-4.09, -2.29, 25.17], [-6.05, -2.96, 22.19]], "largest_force_eV_per_A": 0.068}, "notes_on_the_results": {"warnings": ["The joined cell has rearranged, moving an atom of Pr in Pr by 2.2 Å, and another search could end elsewhere."]}, "run_times": ["structure search with the learned potential PET-MAD and D3 (140 atoms): 179 s on 16 vCPUs (AMD EPYC).", "r²SCAN+rVV10 relaxation of a slab in our DFT code, 5 runs (104 to 140 atoms): 43 to 2,051 s each on 16 vCPUs (AMD EPYC, Intel Xeon).", "r²SCAN+rVV10 single point of a slab in our DFT code, 4 runs (104 to 140 atoms): 36 to 583 s each on 16 vCPUs (AMD EPYC, Intel Xeon).", "r²SCAN+rVV10 relaxation of a slab in our DFT code (36 atoms): 277 s on 16 vCPUs (AMD EPYC).", "r²SCAN+rVV10 single point of a slab in our DFT code (36 atoms): 187 s on 16 vCPUs (Intel Xeon)."]}